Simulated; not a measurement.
{"formula": "CaAl4O7", "space_group": "C2/c", "property": "relaxed structure and ground state", "method": {"name": "RPBE", "program": "dft", "in_general": "The crystal is relaxed with density functional theory in a plane-wave PAW code, using RPBE, a GGA functional, with spin. DFT starts from a learned potential's guess (PET-MAD or PET-OMat) where that lies near the starting structure, and from the starting structure too where the guess goes far. A few collinear magnetic orders are tried wherever a moment survives, and the relaxation keeps the starting symmetry unless such an order lowers it. All this is at 0 K, for perfectly ordered crystals, without zero-point energy, spin–orbit coupling, a Hubbard U or long-range dispersion forces."}, "values": {"volume_Å3_per_atom": 13.14, "density_g_per_cm3": 2.74, "formation_energy_eV_per_atom": -2.877, "band_gap_eV": 4.01, "least_direct_gap_eV": 4.01, "magnetic_order": "none"}, "structure": {"cell": {"a": 13.095, "b": 9.038, "c": 5.543, "beta": 106}, "sites": [["Ca", "4e", 0, 0.1971, 0.25], ["Al", "8f", 0.1207, 0.4388, 0.7469], ["Al", "8f", 0.1637, 0.0851, 0.8066], ["O", "4e", 0, 0.4706, 0.25], ["O", "8f", 0.1166, 0.0547, 0.0744], ["O", "8f", 0.1187, 0.2535, 0.6524], ["O", "8f", 0.1927, 0.4451, 0.0813]], "relaxed_in": "RPBE", "starting_structure": "a measured one from the Crystallography Open Database", "before_relaxation": {"space_group": "C2/c", "cell": {"a": 12.886, "b": 8.883, "c": 5.442, "beta": 106.9}, "sites": [["Ca", "4e", 0, 0.1894, 0.25], ["Al", "8f", 0.1212, 0.4414, 0.7419], ["Al", "8f", 0.163, 0.0854, 0.8076], ["O", "4e", 0, 0.4714, 0.25], ["O", "8f", 0.1155, 0.0514, 0.0653], ["O", "8f", 0.1183, 0.2535, 0.6483], ["O", "8f", 0.1952, 0.443, 0.0829]]}}, "measured": ["Measured at 295 K: a = 12.886 Å, b = 8.883 Å, c = 5.442 Å and β = 106.90° (Personal communication to COD, 2012; COD 3500014). The relaxed volume is 5.8% larger. In the measured cell, the relaxed fractional coordinates put every atom within 0.07 Å of its measured place."], "notes_on_the_results": {"notes": ["Relaxed CaAl₄O₇: space group C2/c, 24 atoms in the primitive cell, 13.14 Å³ per atom, 2.74 g/cm³", "Neighbours: Ca has 7 O (4 at 2.40, 1 at 2.47 and 2 at 3.04 Å). Al1 and Al2 have 4 O at 1.75 to 1.83 Å [AlO₄ tetrahedron, angles 101 to 120°]. O1 and O3 have 2 Al at 1.75 to 1.78 Å (125 to 135° apart) and 1 Ca at 2.40 to 2.47 Å. O2 has 2 Al at 1.78 and 1.79 Å (125° apart) and 2 Ca at 2.40 and 3.04 Å. O4 has 3 Al (1 at 1.82 and 2 at 1.83 Å). The shortest Al–Al distance is 2.98 Å and Ca–Al 3.29 Å.", "Formation energy: −2.877 eV per atom, from fcc Ca (space group Fm-3m), fcc Al (space group Fm-3m) and O₂ molecules.", "Magnetism: no moments survive from a start with parallel spins.", "Band gap (RPBE): 4.01 eV, direct, at Γ."]}, "run_times": {"this_calculation": ["RPBE single point (24 atoms, 36 k-points, spin-polarised): 13 s on 4 vCPUs (AMD EPYC).", "RPBE single point (24 atoms, 135 k-points): 7 s on 16 vCPUs (AMD EPYC).", "RPBE relaxation (24 atoms, 36 k-points, 7 steps): 7 s on 16 vCPUs (AMD EPYC).", "RPBE single point with band energies (24 atoms, 32 k-points, bands at 78 k-points): 5 s on 16 vCPUs (AMD EPYC).", "RPBE single point with band energies (24 atoms, 32 k-points, bands at 5 k-points): 7 s on 4 vCPUs (AMD EPYC).", "Together these used 6.4 vCPU-minutes."]}}